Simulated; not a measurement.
{"formula": "Sc2GeS4", "space_group": "Pnma", "property": "Seebeck coefficient against doping and temperature", "of": {"carriers": "holes"}, "method": {"name": "Boltzmann equation at a constant relaxation time, on r²SCAN's bands with spin–orbit coupling", "program": "The DFT code and BoltzTraP2 26.3.1", "known_error": "In our only tests with gaps over 1 eV in r²SCAN, on three oxides and TiCoSb, whose gaps reach 2.2 eV, it fell short of all 14 measured coefficients, typically by a third. Our checks add no k-points between the lines that a note describes, so a value can occasionally be off by several times what they show, above all where many bands cross near an edge, as in a supercell."}, "notes": ["Each mass is that of one parabolic band with as many holes and the same conductivity or Seebeck coefficient.", "The values without an axis are for grains of all orientations side by side.", "While one sign of carrier conducts, the coefficient depends on how the relaxation time changes with energy, and not on its length. The second set of values has scattering in proportion to the density of states, which in doped crystals missed measurements by more, nearly always falling short, and sometimes had the wrong sign.", "The highest power factor is sought among the dopings of 10¹⁷ to 10²¹ per cm³ that give the coefficient the carriers' own sign, and leave the Fermi level within 0.5 eV of the gap.", "Doping only moves the Fermi level in the static crystal's bands, which is crude at 10²¹ per cm³. Phonon drag and polarons are left out, and whether the crystal can be so doped or so heated isn't calculated.", "The remaining notes are on the crystal's structure and ground state.", "The gap in r²SCAN is typically 20 to 30% too narrow, by our tests."], "values": {"net_doping_per_cm3": [1e+18, 1e+19, 1e+20, 1e+21], "seebeck_coefficient_microvolt_per_K": {"300 K": [435, 244, 97, 29], "600 K": [552, 357, 181, 72], "900 K": [627, 432, 245, 106]}, "seebeck_coefficient_with_scattering_by_density_of_states_microvolt_per_K": {"300 K": [369, 179, 29, 24], "600 K": [467, 271, 92, 23], "900 K": [534, 337, 150, 36]}, "seebeck_coefficient_by_axis_microvolt_per_K": {"a": {"300 K": [418, 226, 72, 8], "600 K": [524, 328, 153, 78], "900 K": [598, 408, 224, 120]}, "b": {"300 K": [440, 249, 103, 40], "600 K": [562, 367, 192, 77], "900 K": [639, 444, 257, 112]}, "c": {"300 K": [434, 243, 94, null], "600 K": [543, 347, 169, null], "900 K": [611, 415, 227, null]}}, "conductivity_over_relaxation_time_1e18_per_ohm_m_s": {"300 K": [0.047, 0.45, 3.6, 16], "600 K": [0.033, 0.33, 2.8, 15], "900 K": [0.025, 0.24, 2.2, 15]}, "conductivity_over_relaxation_time_by_axis_1e18_per_ohm_m_s": {"a": {"300 K": [0.016, 0.15, 0.98, 2.3], "600 K": [0.0092, 0.089, 0.69, 2.7], "900 K": [0.006, 0.059, 0.51, 2.9]}, "b": {"300 K": [0.075, 0.74, 6.1, 33], "600 K": [0.057, 0.56, 5.0, 31], "900 K": [0.044, 0.44, 4.1, 30]}, "c": {"300 K": [0.049, 0.48, 3.7, null], "600 K": [0.034, 0.33, 2.8, null], "900 K": [0.024, 0.23, 2.1, null]}}, "undoped_seebeck_coefficient_microvolt_per_K": {"600 K": 58, "900 K": null}, "undoped_seebeck_coefficient_with_scattering_by_density_of_states_microvolt_per_K": {"600 K": 690, "900 K": 415}, "undoped_seebeck_coefficient_by_axis_microvolt_per_K": {"a": {"600 K": -705, "900 K": -556}, "b": {"600 K": 200, "900 K": 30}, "c": {"600 K": null, "900 K": null}}, "undoped_conductivity_over_relaxation_time_1e18_per_ohm_m_s": {"600 K": 9.8e-06, "900 K": 0.0015}, "undoped_conductivity_over_relaxation_time_by_axis_1e18_per_ohm_m_s": {"a": {"600 K": 5.7e-06, "900 K": 0.0008}, "b": {"600 K": 1.5e-05, "900 K": 0.0025}, "c": {"600 K": 8.5e-06, "900 K": 0.0011}}, "undoped_carriers_of_each_sign_per_cm3": {"600 K": 160000000000000.0, "900 K": 3e+16}, "fermi_level_below_the_valence_band_top_eV": {"300 K": [-0.07, 0.0, 0.1, 0.28], "600 K": [-0.2, -0.08, 0.06, 0.27], "900 K": [-0.37, -0.19, 0.0, 0.25]}, "conductivity_mass_in_electron_masses": {"300 K": [0.6, 0.62, 0.78, 1.8], "600 K": [0.85, 0.86, 1.0, 1.8], "900 K": [1.1, 1.2, 1.3, 1.9]}, "seebeck_mass_in_electron_masses": {"300 K": [0.64, 0.65, 0.75, 0.96], "600 K": [0.79, 0.8, 0.88, 1.2], "900 K": [0.95, 0.96, 1.0, 1.3]}, "highest_power_factor_over_relaxation_time_1e10_W_per_m_K2_s": {"300 K": 3.6, "600 K": 9.8, "900 K": 17}, "doping_at_that_power_factor_per_cm3": {"300 K": 5e+19, "600 K": 2e+20, "900 K": 5e+20}, "seebeck_coefficient_at_that_power_factor_microvolt_per_K": {"300 K": 130, "600 K": 136, "900 K": 138}, "gap_of_these_bands_eV": 1.37}, "structure": {"cell": {"a": 11.869, "b": 3.719, "c": 13.451}, "sites": [["Sc", "4c", 0.0797, 0.25, 0.1195], ["Sc", "4c", 0.0823, 0.25, 0.5863], ["Ge", "4c", 0.3055, 0.25, 0.329], ["S", "4c", 0.0827, 0.25, 0.9255], ["S", "4c", 0.2884, 0.25, 0.6644], ["S", "4c", 0.3784, 0.25, 0.9667], ["S", "4c", 0.4631, 0.25, 0.2204]], "relaxed_in": "r²SCAN", "starting_structure": "a calculated one from the Alexandria database"}, "ground_state": {"method": "r²SCAN", "program": "dft", "energy_above_hull_meV_per_atom": 78, "magnetic_order": "none"}, "notes_on_the_results": {"notes": ["The bands have a gap of 1.37 eV, against a gap of 1.37 eV without spin–orbit coupling.", "The sums count the calculated bands' states within 1.2 eV of the band edges, with BoltzTraP2's limit on the Fermi function's argument (fd._FD_XMAX) set to 60. For the second set, our script finds the mean squared velocity at each energy in bins of 0.005 meV, on up to eight randomly shifted k-meshes.", "BoltzTraP2 interpolated the bands from 468 k-points that symmetry leaves distinct, and misses further points near the edges by about 3 meV. The crystal's lattice planes lie up to 13.5 Å apart, so each k-point near a band edge was put on a line of 16 across the zone, at right angles to those planes. As a check, the sums were repeated with lines of half as many, and with a Fourier series that is smoother from one line to the next, each time with other random shifts. That changes the given tables of Seebeck coefficients and conductivities by 5% or less, with a coefficient's size taken as at least 86 μV/K and at most 500. Any that it changes by over 5%, or doesn't give, is null, as is an axis's coefficient wherever its conductivity is. So is any mass or power factor that rests on one, or itself changes by over 10%, or whose best doping isn't settled.", "The undoped values hang on the gap, and the coefficient above all on the assumption that electrons and holes have the same relaxation time. At 600 and 900 K they hold only for a perfect crystal, since a real one's defects can outnumber so few carriers. At 300 K so few carriers cross the gap that they aren't given."]}, "run_times": {"this_property": ["r²SCAN+SOC single point with band energies, 3 runs (28 atoms, 20 k-points): from 26 s (bands at 23 k-points) to 2.5 min (bands at 87 k-points) on 16 vCPUs, summing to 3.9 min.", "r²SCAN+SOC single point with band energies, 3 runs (28 atoms, 20 k-points, bands at 124 k-points): 1.7 to 5.3 min each on 16 vCPUs (Intel Xeon), summing to 12 min.", "BoltzTraP2, band interpolation and Boltzmann transport, 3 runs (28 atoms, 24 bands): from 15 s (254 irreducible k-points) to 29 s (468 irreducible k-points) on 4 vCPUs (AMD EPYC), summing to 64 s.", "Together these used 4.4 vCPU-hours."]}}